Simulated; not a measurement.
{"formula": "CaMg5In6", "space_group": "Immm", "property": "orbital make-up of the electronic states", "method": {"name": "r²SCAN, with Löwdin's projections of the states", "program": "our DFT code", "known_error": "In our tests on 61 crystals, our DFT code and VASP agreed within 0.05 eV on a centre and 1 point on a share nine times in ten, but another choice of orbitals often changes a share by 10 to 60% of itself, and typically moves a centre by 0.1 eV, or by 0.3 for an early metal's d and 0.7 for a metal's p."}, "notes": ["Our DFT code projects the states on free atoms' orbitals, made orthogonal by Löwdin's method, and our own script averages over energy, so counts and shares are approximate.", "A shell's centre is the mean energy of the middle 80% of its filled states, over all its element's atoms, and its marks are the means around their 10% and 90% points. Its count includes its share of the bonds, so a formally empty shell has one too.", "Energies are from the Fermi level, and states are counted down to −17 eV. A shell may have gaps between its marks, so its centre is a mean and needn't be a level. Weight in a distant band can pull a mark far out, and the centre too.", "Densities of states are of both spins, and are converged to about 5%, except beside narrow peaks and in dips. Those at the Fermi level are averaged over about 0.1 eV, so beside a steep edge they take in its tail.", "The rest of the states lies in shells that aren't named, such as most elements' outer s, or in no orbital, as between the atoms. Most metals' empty p shells aren't projected on, so their neighbours' counts and shares take in part of that weight.", "The empty d shell of Ca is projected on for the shares, and not for the counts.", "The d shell of Ca is wide enough to take in part of the neighbours' states, so its weight at the Fermi level can be too high.", "These states are calculated without spin–orbit coupling, which would split In 5p."], "structure": {"cell": {"a": 4.6, "b": 8.738, "c": 14.071}, "sites": [["Ca", "2a", 0, 0, 0], ["Mg", "2d", 0.5, 0, 0.5], ["Mg", "4i", 0, 0, 0.3302], ["Mg", "4j", 0.5, 0, 0.1729], ["In", "4h", 0, 0.2409, 0.5], ["In", "8l", 0, 0.2528, 0.1699]], "relaxed_in": "r²SCAN", "starting_structure": "a calculated one from the Alexandria database"}, "values": {"filled_shells": {"In 5s": {"electrons_per_atom": 1.5, "centre_eV": -5.34, "lower_mark_eV": -8.1, "upper_mark_eV": -1.5}, "In 5p": {"electrons_per_atom": 2.7, "centre_eV": -2.71, "lower_mark_eV": -6.4, "upper_mark_eV": -0.5}}, "states_at_the_fermi_level_per_eV_per_atom": 0.39, "mean_states_per_eV_per_atom_in_ranges_from_the_fermi_level": {"−1.5 to 0 eV": 0.4, "−0.3 to 0 eV": 0.4, "0 to 0.3 eV": 0.39, "0 to 1.5 eV": 0.4}, "shares_at_the_fermi_level_percent": {"In 5p": 58, "In 5s": 11, "Ca 3d": 11, "the rest": 20}, "states_at_the_fermi_level_per_eV_per_atom_of_its_element": {"Ca 3d": 0.51, "In 5s": 0.086, "In 5p": 0.46}}, "ground_state": {"method": "r²SCAN", "program": "our DFT code", "energy_above_hull_meV_per_atom": 42, "magnetic_order": "none"}, "notes_on_the_results": {"notes": ["Within 1.5 eV of the Fermi level the density of states, per eV and atom and averaged over about 0.1 eV, is highest (0.43) at +1.00 eV. Within 1.5 eV of the Fermi level it is lowest (0.38) at −1.30 eV.", "The remaining notes are on the crystal's structure and ground state.", "The crystal's relaxation began in space group C2/m with 12 atoms in the primitive cell, and ended within 0.03 Å of the higher symmetry of space group Immm."]}, "run_times": {"this_property": ["Our DFT code, r²SCAN single point with density of states, 2 runs (12 atoms, 225 k-points, 1,296-point k-mesh for the density of states): 46 to 47 s each on 16 vCPUs (AMD EPYC).", "Of these, the runs added for the analysis of the shells (methods run: r²SCAN) used 12 vCPU-minutes.", "Of these, the runs added for the analysis of the Fermi level (methods run: r²SCAN) used 13 vCPU-minutes.", "A calculation may also rest on runs that weren't added for it."]}}